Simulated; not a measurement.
{"subject": "A step of wet etching: the Si–N bond of Si(NH₂)₂(OH)–N(SiH₃)₂, attacked in water by HF₂⁻ with NH₄⁺, with 3 further water molecules", "context": "The cluster is a free molecule that stands for one site of silicon nitride, with no lattice to hold it. The etchant is met in buffered HF. Clusters and etchants are crossed systematically, so this needn't be a workable etch, and one step's rate isn't a film's etch rate.", "cluster_smiles": "N[Si:1](N)(O)[N:2]([SiH3])[SiH3]", "etchant_smiles": "[F-:3].F.[NH4+]", "numbered_atoms": "1 is the centre, 2 leaves it, and 3 or an atom like it attacks. Protons on N, O, S and halogens are free to move, so the names are of the starting forms.", "total_charge": 0, "method": {"search": "A learned potential (OrbMol-v2), with a correction for the solvent that we fitted to DFT, searched at random for the complexes, intermediates and saddles, with protons passing directly or by way of the other molecules. It kept only paths on which the named etchant breaks the named bond, though a water may bind the centre too, and which leave the cluster's other bonds whole. So an attack by another of the molecules, on another bond or on a capping group may be faster. Most of that search ran on a quicker network that we taught to copy the potential, which then refined the lowest. All structures are closed shells, so no path by way of radicals, or of the solid's own electrons and holes, was searched.", "structures_and_vibrations": "B3LYP-D4 in PySCF, in a C-PCM continuum of water with SMD's radii (but at least 2 Å for metals), then converged the lowest candidates, followed each saddle downhill to both its ends by relaxations in short steps, and gave the vibrations, by differences of its forces. Its basis is def2-SVP on H to F, and def2-TZVP on heavier atoms without the main groups' f functions, with diffuse functions on N, chalcogens and halogens. Every structure, vibration and energy here is from DFT or beyond. ", "energies": "Final energies are single points by PySCF, in the def2-TZVPD basis with density fitting, in SMD's continuum of water at 25 °C, with SMD18's radii for Br and I and at least 2 Å for each metal. Elements past Kr have def2's scalar-relativistic core potentials, and there is no other relativity, no spin–orbit coupling and no counterpoise correction. The second continuum is C-PCM, with 1.2 times the van der Waals radii (1.32 Å for H, and at least 2.4 Å for metals) and no surface tensions. The values in a vacuum are on the same structures. There most ions with two or more negative charges don't bind their last electrons, which only the basis holds in. CCSD(T) is a composite estimate of its basis limit in a vacuum, with ωB97M-V's solvation energy added: Hartree–Fock in quadruple zeta, MP2's correlation extrapolated from triple and quadruple zeta (both by PySCF), and Psi4's DLPNO-CCSD(T) less its local MP2 in triple zeta, with its normal cut-offs, but for a tight one on pairs and looser ones on triples. The bases are jun-cc-pV(n+d)Z for H, B to F and Al to Cl, cc-pwCVnZ for the d block, and aug-cc-pwCVnZ less its highest diffuse shell for the heavier p block, with core potentials from Cu on. The d block's outer cores and the heavier p block's d shells are correlated, and other cores are frozen. On 14 small reactions of ours, the local approximation was 0.014 eV (0.6% of their mean size) from canonical CCSD(T) on average, and at most 0.04 eV (3%), and bound every complex a little too weakly.", "charges_and_bond_orders": "Charges, Wiberg's bond orders (both in intrinsic atomic orbitals) and frontier levels are ωB97M-V's in SMD. Atoms are numbered by their lines in that point's own structure, and angles are in degrees.", "free_energies": "A free energy adds to each method's energy the zero-point and thermal terms of a rigid rotor and harmonic oscillator, with Grimme's free-rotor entropy for soft modes, at 1 mol/L. Each state is the lowest arrangement that was found for it, with no symmetry number or entropy of conformers, so values are for one bond. Changes of conformer and of hydrogen bonds, the moves of protons away from an intermediate's centre or within the reactants' and products' complexes, and a metal's uptake of water are all taken to be fast.", "barriers_and_rates": "The barrier is the largest rise in free energy along the path, from the separate reactants, their complex, or any intermediate that is reached before that rise's top. B3LYP-D4, with estimated thermal terms, judges which minima off the path are so reached. But where such a minimum seemed deep enough to raise the barrier, and its way in lay within about 30 kJ/mol of that top, ωB97M-V at 25 °C settles it for all methods. Every method's barrier is along the path that is lowest by ωB97M-V, which needn't be its own lowest. Rates are Eyring's, with no tunnelling or recrossing. The continuum is that of pure water at 25 °C at every temperature, which is a rough stand-in for a hot or concentrated bath, and its own entropy is counted in the energy. Bringing molecules together costs a gas's entropy here, so a barrier from the separate reactants probably grows too fast with temperature, by roughly 15 kJ/mol in 100 K, and these rates give no reliable activation energy."}, "known_errors": "These calculations missed their check against measurements, in every method. On 31 measured rates of molecules in water, ωB97M-V's barriers are 13 kJ/mol (17%) off on average, which is over a hundredfold in rate. It orders 49 of 53 clearly different pairs of molecules' rates rightly, but its differences are about as far off as the measured ones are large. Against 19 etch rates of Si, Ge and their compounds, each taken as one site's barrier, it's 27 kJ/mol (30%) off, and orders only 16 of 21 clear pairs rightly, so it doesn't predict selectivities. Its 22 activation energies are 30 kJ/mol (51%) too low on average. No molecule tested an oxidation, fluoride's attack on Si, or any bond of Si or Ge but Si–O, and nothing tested HfO₂, ZrO₂, a low-k film or any III–V compound but AlN. For Si–N bonds, ωB97M-V's barriers are 38 kJ/mol (40%) too low on average against six etch rates of silicon nitride, and they wrongly make it faster than silica in dilute HF. In our own tests, three new searches in place of the one, with an earlier and less thorough way of following them up, moved 102 barriers by 4 kJ/mol (6%) on average, 13 of them by over 10, and by at most 26. Converging and vibrating the structures again in a triple-zeta basis on every atom moved 21 smaller cases' barriers by 1.2 kJ/mol (1.4%) on average, and by at most 4. The forces leave out the grid's response. Adding it, on a finer grid, moved 34 structures' free energies by 0.3 kJ/mol on average (0.4% of a typical barrier), and by at most 3.", "separate_reactants": {"about": "The zero of every level is the cluster alone at 1 mol/L, and the etchant together with its waters at 1 mol/L, each in the continuum. That leaves out the coming together of HF₂⁻ and NH₄⁺ from a dilute bath, whose free energy is +11 kJ/mol by ωB97M-V at 1 mol/L, from three waters round each.", "cluster": {"centre": "Si2", "centre's_charge": 1.79, "centre's_neighbours": [{"atoms": "Si2–N5", "group": "N(Si)(Si), which leaves", "length_ang": 1.739, "bond_order": 0.7, "charge": -1.34, "hydrogen_bonds_accepted": 0}, {"atoms": "Si2–N1", "group": "NH₂", "length_ang": 1.707, "bond_order": 0.82, "charge": -1.05, "hydrogen_bonds_accepted": 0, "angle_from_the_leaving_atom": 119}, {"atoms": "Si2–N3", "group": "NH₂", "length_ang": 1.704, "bond_order": 0.83, "charge": -1.05, "hydrogen_bonds_accepted": 0, "angle_from_the_leaving_atom": 107}, {"atoms": "Si2–O4", "group": "OH", "length_ang": 1.661, "bond_order": 0.71, "charge": -0.91, "hydrogen_bonds_accepted": 0, "angle_from_the_leaving_atom": 101}], "highest_filled_eV": -9.498, "lowest_empty_eV": 0.801}, "etchant_with_its_waters": {"molecules": "HF₂⁻ + NH₄⁺ + 3 H₂O", "highest_filled_eV": -11.541}}, "mechanism": "associative: the centre takes a new group, and the bond breaks afterwards", "lowest_path_found": [{"point": "the reactants' complex", "molecules": "Si₃H₁₂N₃O⁺ + 2 F⁻ + NH₄⁺ + 3 H₂O", "free_energy_at_25_C_kJ_per_mol": {"ωB97M-V": 7.8, "PBE0-D3(BJ)": -1.1, "r²SCAN-D4": -3.9, "LC-ωPBE-D3(BJ)": 1.3, "ωB97M-V in C-PCM": 20.8}, "energy_without_thermal_terms_by_ωB97M-V_kJ_per_mol": -63.4, "centre": "Si2", "centre's_charge": 1.81, "centre's_neighbours": [{"atoms": "Si2–N5", "group": "N(Si)(Si), which leaves", "length_ang": 1.714, "bond_order": 0.77, "charge": -1.33, "hydrogen_bonds_accepted": 0}, {"atoms": "Si2–N1", "group": "NH₃", "length_ang": 1.824, "bond_order": 0.56, "charge": -0.81, "hydrogen_bonds_accepted": 0, "angle_from_the_leaving_atom": 109}, {"atoms": "Si2–N3", "group": "NH₂", "length_ang": 1.691, "bond_order": 0.86, "charge": -1.04, "hydrogen_bonds_accepted": 0, "angle_from_the_leaving_atom": 111}, {"atoms": "Si2–O4", "group": "OH", "length_ang": 1.612, "bond_order": 0.83, "charge": -0.93, "hydrogen_bonds_accepted": 0, "angle_from_the_leaving_atom": 107}]}, {"point": "saddle 1", "what": "Between the two ends of its descents, Si2–F8 forms.", "unstable_mode_per_cm": "110i", "that_mode_mostly_changes": ["Si2–F8"], "free_energy_at_25_C_kJ_per_mol": {"ωB97M-V": 32.1, "PBE0-D3(BJ)": 30.7, "r²SCAN-D4": 24.4, "LC-ωPBE-D3(BJ)": 30.2, "ωB97M-V in C-PCM": 40.5}, "energy_without_thermal_terms_by_ωB97M-V_kJ_per_mol": -39.4, "centre": "Si2", "centre's_charge": 1.78, "centre's_neighbours": [{"atoms": "Si2–N5", "group": "N(Si)(Si), which leaves", "length_ang": 1.719, "bond_order": 0.75, "charge": -1.33, "hydrogen_bonds_accepted": 0}, {"atoms": "Si2–N1", "group": "NH₃", "length_ang": 1.877, "bond_order": 0.51, "charge": -0.78, "hydrogen_bonds_accepted": 0, "angle_from_the_leaving_atom": 103}, {"atoms": "Si2–N3", "group": "NH₂", "length_ang": 1.686, "bond_order": 0.88, "charge": -1.03, "hydrogen_bonds_accepted": 0, "angle_from_the_leaving_atom": 117}, {"atoms": "Si2–O4", "group": "OH", "length_ang": 1.622, "bond_order": 0.81, "charge": -0.93, "hydrogen_bonds_accepted": 0, "angle_from_the_leaving_atom": 109}, {"atoms": "Si2–F8", "group": "F", "length_ang": 2.55, "bond_order": 0.11, "charge": -0.7, "hydrogen_bonds_accepted": 2, "angle_from_the_leaving_atom": 87}]}, {"point": "intermediate 1", "what": "an adduct", "molecules": "Si₃H₁₂N₃OF + F⁻ + NH₄⁺ + 3 H₂O", "free_energy_at_25_C_kJ_per_mol": {"ωB97M-V": -24.2, "PBE0-D3(BJ)": -20.0, "r²SCAN-D4": -31.1, "LC-ωPBE-D3(BJ)": -21.8, "ωB97M-V in C-PCM": -10.6}, "energy_without_thermal_terms_by_ωB97M-V_kJ_per_mol": -108.3, "centre": "Si2", "centre's_charge": 1.79, "centre's_neighbours": [{"atoms": "Si2–N5", "group": "N(Si)(Si), which leaves", "length_ang": 1.764, "bond_order": 0.66, "charge": -1.34, "hydrogen_bonds_accepted": 0}, {"atoms": "Si2–N1", "group": "NH₃", "length_ang": 2.025, "bond_order": 0.39, "charge": -0.76, "hydrogen_bonds_accepted": 0, "angle_from_the_leaving_atom": 90}, {"atoms": "Si2–N3", "group": "NH₂", "length_ang": 1.731, "bond_order": 0.78, "charge": -1.0, "hydrogen_bonds_accepted": 1, "angle_from_the_leaving_atom": 120}, {"atoms": "Si2–O4", "group": "OH", "length_ang": 1.655, "bond_order": 0.75, "charge": -0.92, "hydrogen_bonds_accepted": 0, "angle_from_the_leaving_atom": 114}, {"atoms": "Si2–F8", "group": "F", "length_ang": 1.736, "bond_order": 0.47, "charge": -0.62, "hydrogen_bonds_accepted": 1, "angle_from_the_leaving_atom": 95}]}, {"point": "saddle 2", "what": "Between the two ends of its descents, H27 moves from N10 to O12 and H33 moves from O12 to N3.", "unstable_mode_per_cm": "979i", "that_mode_mostly_changes": ["N3–H33", "O12–H33"], "free_energy_at_25_C_kJ_per_mol": {"ωB97M-V": 24.5, "PBE0-D3(BJ)": 14.5, "r²SCAN-D4": 0.7, "LC-ωPBE-D3(BJ)": 20.7, "ωB97M-V in C-PCM": 33.0}, "energy_without_thermal_terms_by_ωB97M-V_kJ_per_mol": -52.0, "centre": "Si2", "centre's_charge": 1.81, "centre's_neighbours": [{"atoms": "Si2–N5", "group": "N(Si)(Si), which leaves", "length_ang": 1.746, "bond_order": 0.73, "charge": -1.33, "hydrogen_bonds_accepted": 0}, {"atoms": "Si2–N1", "group": "NH₃", "length_ang": 2.021, "bond_order": 0.41, "charge": -0.77, "hydrogen_bonds_accepted": 0, "angle_from_the_leaving_atom": 92}, {"atoms": "Si2–N3", "group": "NH₂", "length_ang": 1.799, "bond_order": 0.64, "charge": -0.91, "hydrogen_bonds_accepted": 1, "angle_from_the_leaving_atom": 119}, {"atoms": "Si2–O4", "group": "OH", "length_ang": 1.649, "bond_order": 0.77, "charge": -0.91, "hydrogen_bonds_accepted": 1, "angle_from_the_leaving_atom": 122}, {"atoms": "Si2–F8", "group": "F", "length_ang": 1.711, "bond_order": 0.49, "charge": -0.63, "hydrogen_bonds_accepted": 0, "angle_from_the_leaving_atom": 93}], "other_changing_bonds": [{"atoms": "N3–H33", "length_ang": 1.335, "bond_order": 0.4}, {"atoms": "N10–H27", "length_ang": 1.502, "bond_order": 0.28}, {"atoms": "O12–H27", "length_ang": 1.081, "bond_order": 0.58}, {"atoms": "O12–H33", "length_ang": 1.191, "bond_order": 0.45}]}, {"point": "intermediate 2", "what": "an adduct", "molecules": "Si₃H₁₃N₃OF⁺ + F⁻ + NH₃ + 3 H₂O", "free_energy_at_25_C_kJ_per_mol": {"ωB97M-V": -21.1, "PBE0-D3(BJ)": -22.7, "r²SCAN-D4": -30.8, "LC-ωPBE-D3(BJ)": -23.8, "ωB97M-V in C-PCM": -5.2}, "energy_without_thermal_terms_by_ωB97M-V_kJ_per_mol": -93.5, "centre": "Si2", "centre's_charge": 1.83, "centre's_neighbours": [{"atoms": "Si2–N5", "group": "N(Si)(Si), which leaves", "length_ang": 1.741, "bond_order": 0.69, "charge": -1.34, "hydrogen_bonds_accepted": 0}, {"atoms": "Si2–N1", "group": "NH₃", "length_ang": 1.96, "bond_order": 0.45, "charge": -0.75, "hydrogen_bonds_accepted": 0, "angle_from_the_leaving_atom": 94}, {"atoms": "Si2–N3", "group": "NH₃", "length_ang": 1.938, "bond_order": 0.48, "charge": -0.77, "hydrogen_bonds_accepted": 0, "angle_from_the_leaving_atom": 95}, {"atoms": "Si2–O4", "group": "OH", "length_ang": 1.629, "bond_order": 0.81, "charge": -0.93, "hydrogen_bonds_accepted": 1, "angle_from_the_leaving_atom": 119}, {"atoms": "Si2–F8", "group": "F", "length_ang": 1.649, "bond_order": 0.58, "charge": -0.58, "hydrogen_bonds_accepted": 1, "angle_from_the_leaving_atom": 113}]}, {"point": "saddle 3", "what": "Between the two ends of its descents, Si2–F8 forms.", "unstable_mode_per_cm": "101i", "that_mode_mostly_changes": ["Si2–F8"], "free_energy_at_25_C_kJ_per_mol": {"ωB97M-V": 17.8, "PBE0-D3(BJ)": 20.5, "r²SCAN-D4": 13.7, "LC-ωPBE-D3(BJ)": 18.0, "ωB97M-V in C-PCM": 24.2}, "energy_without_thermal_terms_by_ωB97M-V_kJ_per_mol": -59.6, "centre": "Si2", "centre's_charge": 1.84, "centre's_neighbours": [{"atoms": "Si2–N5", "group": "N(Si)(Si), which leaves", "length_ang": 1.735, "bond_order": 0.72, "charge": -1.33, "hydrogen_bonds_accepted": 0}, {"atoms": "Si2–N1", "group": "NH₃", "length_ang": 1.908, "bond_order": 0.5, "charge": -0.77, "hydrogen_bonds_accepted": 0, "angle_from_the_leaving_atom": 101}, {"atoms": "Si2–N3", "group": "NH₃", "length_ang": 1.936, "bond_order": 0.48, "charge": -0.76, "hydrogen_bonds_accepted": 0, "angle_from_the_leaving_atom": 100}, {"atoms": "Si2–O4", "group": "OH", "length_ang": 1.685, "bond_order": 0.67, "charge": -0.91, "hydrogen_bonds_accepted": 1, "angle_from_the_leaving_atom": 107}, {"atoms": "Si2–F8", "group": "F", "length_ang": 2.718, "bond_order": 0.08, "charge": -0.74, "hydrogen_bonds_accepted": 2, "angle_from_the_leaving_atom": 170}, {"atoms": "Si2–F9", "group": "F", "length_ang": 1.67, "bond_order": 0.55, "charge": -0.6, "hydrogen_bonds_accepted": 0, "angle_from_the_leaving_atom": 105}]}, {"point": "intermediate 3", "what": "an adduct", "molecules": "Si₃H₁₃N₃OF₂ + NH₃ + 3 H₂O", "free_energy_at_25_C_kJ_per_mol": {"ωB97M-V": -66.8, "PBE0-D3(BJ)": -54.3, "r²SCAN-D4": -65.4, "LC-ωPBE-D3(BJ)": -62.8, "ωB97M-V in C-PCM": -56.9}, "energy_without_thermal_terms_by_ωB97M-V_kJ_per_mol": -144.1, "centre": "Si2", "centre's_charge": 1.83, "centre's_neighbours": [{"atoms": "Si2–N5", "group": "N(Si)(Si), which leaves", "length_ang": 1.816, "bond_order": 0.61, "charge": -1.33, "hydrogen_bonds_accepted": 0}, {"atoms": "Si2–N1", "group": "NH₃", "length_ang": 1.935, "bond_order": 0.47, "charge": -0.76, "hydrogen_bonds_accepted": 0, "angle_from_the_leaving_atom": 95}, {"atoms": "Si2–N3", "group": "NH₃", "length_ang": 1.963, "bond_order": 0.44, "charge": -0.74, "hydrogen_bonds_accepted": 0, "angle_from_the_leaving_atom": 92}, {"atoms": "Si2–O4", "group": "OH", "length_ang": 1.738, "bond_order": 0.58, "charge": -0.88, "hydrogen_bonds_accepted": 1, "angle_from_the_leaving_atom": 92}, {"atoms": "Si2–F8", "group": "F", "length_ang": 1.747, "bond_order": 0.47, "charge": -0.62, "hydrogen_bonds_accepted": 1, "angle_from_the_leaving_atom": 178}, {"atoms": "Si2–F9", "group": "F", "length_ang": 1.717, "bond_order": 0.48, "charge": -0.63, "hydrogen_bonds_accepted": 0, "angle_from_the_leaving_atom": 91}]}, {"point": "saddle 4", "what": "Between the two ends of its descents, H17 moves from N3 to O13.", "unstable_mode_per_cm": "406i", "that_mode_mostly_changes": ["N3–H17", "O13–H17"], "free_energy_at_25_C_kJ_per_mol": {"ωB97M-V": -5.7, "PBE0-D3(BJ)": -2.1, "r²SCAN-D4": -18.8, "LC-ωPBE-D3(BJ)": -2.5, "ωB97M-V in C-PCM": 2.2}, "energy_without_thermal_terms_by_ωB97M-V_kJ_per_mol": -86.5, "centre": "Si2", "centre's_charge": 1.81, "centre's_neighbours": [{"atoms": "Si2–N5", "group": "N(Si)(Si), which leaves", "length_ang": 1.843, "bond_order": 0.59, "charge": -1.31, "hydrogen_bonds_accepted": 0}, {"atoms": "Si2–N1", "group": "NH₃", "length_ang": 2.021, "bond_order": 0.41, "charge": -0.74, "hydrogen_bonds_accepted": 0, "angle_from_the_leaving_atom": 174}, {"atoms": "Si2–N3", "group": "NH₂", "length_ang": 1.856, "bond_order": 0.57, "charge": -0.92, "hydrogen_bonds_accepted": 1, "angle_from_the_leaving_atom": 96}, {"atoms": "Si2–O4", "group": "OH", "length_ang": 1.75, "bond_order": 0.56, "charge": -0.89, "hydrogen_bonds_accepted": 1, "angle_from_the_leaving_atom": 96}, {"atoms": "Si2–F8", "group": "F", "length_ang": 1.757, "bond_order": 0.44, "charge": -0.6, "hydrogen_bonds_accepted": 1, "angle_from_the_leaving_atom": 91}, {"atoms": "Si2–F9", "group": "F", "length_ang": 1.731, "bond_order": 0.49, "charge": -0.66, "hydrogen_bonds_accepted": 0, "angle_from_the_leaving_atom": 93}], "other_changing_bonds": [{"atoms": "N3–H17", "length_ang": 1.414, "bond_order": 0.34}, {"atoms": "O13–H17", "length_ang": 1.131, "bond_order": 0.52}]}, {"point": "intermediate 4", "what": "an adduct", "molecules": "Si₃H₁₂N₃OF₂⁻ + NH₄⁺ + 3 H₂O", "free_energy_at_25_C_kJ_per_mol": {"ωB97M-V": -13.4, "PBE0-D3(BJ)": -5.7, "r²SCAN-D4": -20.7, "LC-ωPBE-D3(BJ)": -7.9, "ωB97M-V in C-PCM": -7.0}, "energy_without_thermal_terms_by_ωB97M-V_kJ_per_mol": -99.2, "centre": "Si2", "centre's_charge": 1.8, "centre's_neighbours": [{"atoms": "Si2–N5", "group": "N(Si)(Si), which leaves", "length_ang": 1.851, "bond_order": 0.57, "charge": -1.32, "hydrogen_bonds_accepted": 0}, {"atoms": "Si2–N1", "group": "NH₂", "length_ang": 1.824, "bond_order": 0.64, "charge": -0.97, "hydrogen_bonds_accepted": 1, "angle_from_the_leaving_atom": 94}, {"atoms": "Si2–N3", "group": "NH₃", "length_ang": 2.025, "bond_order": 0.4, "charge": -0.74, "hydrogen_bonds_accepted": 0, "angle_from_the_leaving_atom": 88}, {"atoms": "Si2–O4", "group": "OH", "length_ang": 1.794, "bond_order": 0.53, "charge": -0.86, "hydrogen_bonds_accepted": 2, "angle_from_the_leaving_atom": 174}, {"atoms": "Si2–F8", "group": "F", "length_ang": 1.724, "bond_order": 0.46, "charge": -0.64, "hydrogen_bonds_accepted": 0, "angle_from_the_leaving_atom": 91}, {"atoms": "Si2–F9", "group": "F", "length_ang": 1.735, "bond_order": 0.47, "charge": -0.64, "hydrogen_bonds_accepted": 0, "angle_from_the_leaving_atom": 92}]}, {"point": "saddle 5", "what": "Between the two ends of its descents, H25 moves from N10 to N5.", "unstable_mode_per_cm": "1176i", "that_mode_mostly_changes": ["N10–H25", "N5–H25"], "free_energy_at_25_C_kJ_per_mol": {"ωB97M-V": 14.3, "PBE0-D3(BJ)": 17.0, "r²SCAN-D4": 1.4, "LC-ωPBE-D3(BJ)": 15.0, "ωB97M-V in C-PCM": 26.4}, "energy_without_thermal_terms_by_ωB97M-V_kJ_per_mol": -60.6, "centre": "Si2", "centre's_charge": 1.8, "centre's_neighbours": [{"atoms": "Si2–N5", "group": "NH(Si)(Si), which leaves", "length_ang": 1.946, "bond_order": 0.49, "charge": -1.2, "hydrogen_bonds_accepted": 0}, {"atoms": "Si2–N1", "group": "NH₃", "length_ang": 1.983, "bond_order": 0.43, "charge": -0.74, "hydrogen_bonds_accepted": 0, "angle_from_the_leaving_atom": 172}, {"atoms": "Si2–N3", "group": "NH₂", "length_ang": 1.809, "bond_order": 0.64, "charge": -0.98, "hydrogen_bonds_accepted": 1, "angle_from_the_leaving_atom": 96}, {"atoms": "Si2–O4", "group": "OH", "length_ang": 1.747, "bond_order": 0.57, "charge": -0.88, "hydrogen_bonds_accepted": 1, "angle_from_the_leaving_atom": 93}, {"atoms": "Si2–F8", "group": "F", "length_ang": 1.736, "bond_order": 0.47, "charge": -0.61, "hydrogen_bonds_accepted": 1, "angle_from_the_leaving_atom": 90}, {"atoms": "Si2–F9", "group": "F", "length_ang": 1.734, "bond_order": 0.48, "charge": -0.63, "hydrogen_bonds_accepted": 0, "angle_from_the_leaving_atom": 88}], "other_changing_bonds": [{"atoms": "N5–H25", "length_ang": 1.3, "bond_order": 0.43}, {"atoms": "N10–H25", "length_ang": 1.321, "bond_order": 0.42}]}, {"point": "intermediate 5", "what": "an adduct", "molecules": "Si₃H₁₃N₃OF₂ + NH₃ + 3 H₂O", "free_energy_at_25_C_kJ_per_mol": {"ωB97M-V": -4.7, "PBE0-D3(BJ)": 4.7, "r²SCAN-D4": -7.9, "LC-ωPBE-D3(BJ)": 0.7, "ωB97M-V in C-PCM": 2.1}, "energy_without_thermal_terms_by_ωB97M-V_kJ_per_mol": -82.1, "centre": "Si2", "centre's_charge": 1.82, "centre's_neighbours": [{"atoms": "Si2–N5", "group": "NH(Si)(Si), which leaves", "length_ang": 2.031, "bond_order": 0.41, "charge": -1.1, "hydrogen_bonds_accepted": 0}, {"atoms": "Si2–N1", "group": "NH₃", "length_ang": 1.949, "bond_order": 0.45, "charge": -0.75, "hydrogen_bonds_accepted": 0, "angle_from_the_leaving_atom": 172}, {"atoms": "Si2–N3", "group": "NH₂", "length_ang": 1.8, "bond_order": 0.65, "charge": -0.99, "hydrogen_bonds_accepted": 1, "angle_from_the_leaving_atom": 94}, {"atoms": "Si2–O4", "group": "OH", "length_ang": 1.738, "bond_order": 0.58, "charge": -0.89, "hydrogen_bonds_accepted": 1, "angle_from_the_leaving_atom": 92}, {"atoms": "Si2–F8", "group": "F", "length_ang": 1.717, "bond_order": 0.48, "charge": -0.63, "hydrogen_bonds_accepted": 0, "angle_from_the_leaving_atom": 88}, {"atoms": "Si2–F9", "group": "F", "length_ang": 1.73, "bond_order": 0.48, "charge": -0.63, "hydrogen_bonds_accepted": 0, "angle_from_the_leaving_atom": 86}]}, {"point": "saddle 6", "what": "Between the two ends of its descents, Si2–N5 breaks.", "unstable_mode_per_cm": "66i", "that_mode_mostly_changes": ["Si2–N5"], "free_energy_at_25_C_kJ_per_mol": {"ωB97M-V": 7.5, "PBE0-D3(BJ)": 19.4, "r²SCAN-D4": 6.5, "LC-ωPBE-D3(BJ)": 18.6, "ωB97M-V in C-PCM": 12.8}, "energy_without_thermal_terms_by_ωB97M-V_kJ_per_mol": -63.9, "centre": "Si2", "centre's_charge": 1.88, "centre's_neighbours": [{"atoms": "Si2–N5", "group": "NH(Si)(Si), which leaves", "length_ang": 2.763, "bond_order": 0.1, "charge": -1.17, "hydrogen_bonds_accepted": 0}, {"atoms": "Si2–N1", "group": "NH₃", "length_ang": 1.882, "bond_order": 0.5, "charge": -0.77, "hydrogen_bonds_accepted": 0, "angle_from_the_leaving_atom": 172}, {"atoms": "Si2–N3", "group": "NH₂", "length_ang": 1.755, "bond_order": 0.74, "charge": -1.0, "hydrogen_bonds_accepted": 1, "angle_from_the_leaving_atom": 85}, {"atoms": "Si2–O4", "group": "OH", "length_ang": 1.72, "bond_order": 0.61, "charge": -0.88, "hydrogen_bonds_accepted": 1, "angle_from_the_leaving_atom": 87}, {"atoms": "Si2–F8", "group": "F", "length_ang": 1.693, "bond_order": 0.53, "charge": -0.64, "hydrogen_bonds_accepted": 0, "angle_from_the_leaving_atom": 84}, {"atoms": "Si2–F9", "group": "F", "length_ang": 1.686, "bond_order": 0.54, "charge": -0.61, "hydrogen_bonds_accepted": 0, "angle_from_the_leaving_atom": 78}]}, {"point": "the products' complex", "molecules": "SiH₆N₂OF₂ + Si₂H₇N + NH₃ + 3 H₂O", "free_energy_at_25_C_kJ_per_mol": {"ωB97M-V": -58.7, "PBE0-D3(BJ)": -50.9, "r²SCAN-D4": -62.8, "LC-ωPBE-D3(BJ)": -52.7, "ωB97M-V in C-PCM": -42.9}, "energy_without_thermal_terms_by_ωB97M-V_kJ_per_mol": -124.1, "centre": "Si2", "centre's_charge": 1.89, "centre's_neighbours": [{"atoms": "Si2–N5", "group": "NH(Si)(Si), which leaves", "length_ang": 3.767, "bond_order": 0, "charge": -1.17, "hydrogen_bonds_accepted": 1}, {"atoms": "Si2–N1", "group": "NH₂", "length_ang": 1.703, "bond_order": 0.83, "charge": -1.04, "hydrogen_bonds_accepted": 0}, {"atoms": "Si2–N3", "group": "NH₃", "length_ang": 1.977, "bond_order": 0.42, "charge": -0.77, "hydrogen_bonds_accepted": 0}, {"atoms": "Si2–O4", "group": "OH", "length_ang": 1.656, "bond_order": 0.71, "charge": -0.91, "hydrogen_bonds_accepted": 2}, {"atoms": "Si2–F8", "group": "F", "length_ang": 1.715, "bond_order": 0.49, "charge": -0.62, "hydrogen_bonds_accepted": 1}, {"atoms": "Si2–F9", "group": "F", "length_ang": 1.647, "bond_order": 0.58, "charge": -0.61, "hydrogen_bonds_accepted": 0}]}], "another_path": {"mechanism": "associative: the centre takes a new group, and the bond breaks afterwards", "points": ["the reactants' complex", "saddle 1", "intermediate 1", {"point": "saddle 7", "what": "Between the two ends of its descents, H29 moves from F8 to N5.", "unstable_mode_per_cm": "535i", "that_mode_mostly_changes": ["N5–H29", "F8–H29"], "free_energy_at_25_C_kJ_per_mol": {"ωB97M-V": 24.5, "PBE0-D3(BJ)": 24.8, "r²SCAN-D4": 14.2, "LC-ωPBE-D3(BJ)": 23.1, "ωB97M-V in C-PCM": 35.8}, "energy_without_thermal_terms_by_ωB97M-V_kJ_per_mol": -43.1, "centre": "Si2", "centre's_charge": 1.79, "centre's_neighbours": [{"atoms": "Si2–N5", "group": "NH(Si)(Si), which leaves", "length_ang": 1.837, "bond_order": 0.57, "charge": -1.22, "hydrogen_bonds_accepted": 0}, {"atoms": "Si2–N1", "group": "NH₃", "length_ang": 1.998, "bond_order": 0.42, "charge": -0.76, "hydrogen_bonds_accepted": 0, "angle_from_the_leaving_atom": 90}, {"atoms": "Si2–N3", "group": "NH₂", "length_ang": 1.704, "bond_order": 0.85, "charge": -1.02, "hydrogen_bonds_accepted": 0, "angle_from_the_leaving_atom": 118}, {"atoms": "Si2–O4", "group": "OH", "length_ang": 1.659, "bond_order": 0.73, "charge": -0.88, "hydrogen_bonds_accepted": 2, "angle_from_the_leaving_atom": 113}, {"atoms": "Si2–F9", "group": "F", "length_ang": 1.71, "bond_order": 0.49, "charge": -0.63, "hydrogen_bonds_accepted": 0, "angle_from_the_leaving_atom": 91}], "other_changing_bonds": [{"atoms": "N5–H29", "length_ang": 1.283, "bond_order": 0.43}, {"atoms": "F8–H29", "length_ang": 1.161, "bond_order": 0.39}]}, {"point": "intermediate 6", "what": "an adduct", "molecules": "Si₃H₁₃N₃OF⁺ + F⁻ + NH₃ + 3 H₂O", "free_energy_at_25_C_kJ_per_mol": {"ωB97M-V": 23.3, "PBE0-D3(BJ)": 26.6, "r²SCAN-D4": 18.7, "LC-ωPBE-D3(BJ)": 22.5, "ωB97M-V in C-PCM": 35.0}, "energy_without_thermal_terms_by_ωB97M-V_kJ_per_mol": -53.3, "centre": "Si2", "centre's_charge": 1.79, "centre's_neighbours": [{"atoms": "Si2–N5", "group": "NH(Si)(Si), which leaves", "length_ang": 1.881, "bond_order": 0.51, "charge": -1.12, "hydrogen_bonds_accepted": 0}, {"atoms": "Si2–N1", "group": "NH₃", "length_ang": 1.959, "bond_order": 0.46, "charge": -0.77, "hydrogen_bonds_accepted": 0, "angle_from_the_leaving_atom": 89}, {"atoms": "Si2–N3", "group": "NH₂", "length_ang": 1.702, "bond_order": 0.85, "charge": -1.02, "hydrogen_bonds_accepted": 0, "angle_from_the_leaving_atom": 116}, {"atoms": "Si2–O4", "group": "OH", "length_ang": 1.648, "bond_order": 0.77, "charge": -0.91, "hydrogen_bonds_accepted": 1, "angle_from_the_leaving_atom": 112}, {"atoms": "Si2–F8", "group": "F", "length_ang": 1.711, "bond_order": 0.48, "charge": -0.63, "hydrogen_bonds_accepted": 0, "angle_from_the_leaving_atom": 88}], "imaginary_modes_counted_as_real_per_cm": ["20i"]}, {"point": "saddle 8", "what": "Between the two ends of its descents, H29 moves from O4 to N10.", "unstable_mode_per_cm": "699i", "that_mode_mostly_changes": ["O4–H29", "N10–H29"], "free_energy_at_25_C_kJ_per_mol": {"ωB97M-V": 27.2, "PBE0-D3(BJ)": 23.8, "r²SCAN-D4": 12.1, "LC-ωPBE-D3(BJ)": 24.4, "ωB97M-V in C-PCM": 29.9}, "energy_without_thermal_terms_by_ωB97M-V_kJ_per_mol": -38.6, "centre": "Si2", "centre's_charge": 1.79, "centre's_neighbours": [{"atoms": "Si2–N5", "group": "NH(Si)(Si), which leaves", "length_ang": 2.002, "bond_order": 0.42, "charge": -1.13, "hydrogen_bonds_accepted": 0}, {"atoms": "Si2–N1", "group": "NH₃", "length_ang": 1.961, "bond_order": 0.45, "charge": -0.77, "hydrogen_bonds_accepted": 0, "angle_from_the_leaving_atom": 175}, {"atoms": "Si2–N3", "group": "NH₂", "length_ang": 1.707, "bond_order": 0.85, "charge": -1.05, "hydrogen_bonds_accepted": 0, "angle_from_the_leaving_atom": 90}, {"atoms": "Si2–O4", "group": "O", "length_ang": 1.619, "bond_order": 0.8, "charge": -0.99, "hydrogen_bonds_accepted": 2, "angle_from_the_leaving_atom": 90}, {"atoms": "Si2–F8", "group": "F", "length_ang": 1.657, "bond_order": 0.55, "charge": -0.6, "hydrogen_bonds_accepted": 0, "angle_from_the_leaving_atom": 88}], "other_changing_bonds": [{"atoms": "O4–H29", "length_ang": 1.246, "bond_order": 0.38}, {"atoms": "N10–H29", "length_ang": 1.248, "bond_order": 0.47}]}, {"point": "intermediate 7", "what": "an adduct", "molecules": "Si₃H₁₂N₃OF + F⁻ + NH₄⁺ + 3 H₂O", "free_energy_at_25_C_kJ_per_mol": {"ωB97M-V": 17.5, "PBE0-D3(BJ)": 20.0, "r²SCAN-D4": 9.6, "LC-ωPBE-D3(BJ)": 15.6, "ωB97M-V in C-PCM": 32.2}, "energy_without_thermal_terms_by_ωB97M-V_kJ_per_mol": -51.5, "centre": "Si2", "centre's_charge": 1.79, "centre's_neighbours": [{"atoms": "Si2–N5", "group": "NH(Si)(Si), which leaves", "length_ang": 2.06, "bond_order": 0.37, "charge": -1.11, "hydrogen_bonds_accepted": 0}, {"atoms": "Si2–N1", "group": "NH₃", "length_ang": 1.969, "bond_order": 0.43, "charge": -0.76, "hydrogen_bonds_accepted": 0, "angle_from_the_leaving_atom": 172}, {"atoms": "Si2–N3", "group": "NH₂", "length_ang": 1.704, "bond_order": 0.84, "charge": -1.05, "hydrogen_bonds_accepted": 0, "angle_from_the_leaving_atom": 91}, {"atoms": "Si2–O4", "group": "O", "length_ang": 1.599, "bond_order": 0.89, "charge": -1.07, "hydrogen_bonds_accepted": 2, "angle_from_the_leaving_atom": 91}, {"atoms": "Si2–F8", "group": "F", "length_ang": 1.659, "bond_order": 0.55, "charge": -0.6, "hydrogen_bonds_accepted": 0, "angle_from_the_leaving_atom": 86}]}, {"point": "saddle 9", "what": "Between the two ends of its descents, Si2–N5 breaks.", "unstable_mode_per_cm": "156i", "that_mode_mostly_changes": ["Si2–N5"], "free_energy_at_25_C_kJ_per_mol": {"ωB97M-V": 30.5, "PBE0-D3(BJ)": 31.7, "r²SCAN-D4": 20.5, "LC-ωPBE-D3(BJ)": 32.0, "ωB97M-V in C-PCM": 37.9}, "energy_without_thermal_terms_by_ωB97M-V_kJ_per_mol": -44.7, "centre": "Si2", "centre's_charge": 1.81, "centre's_neighbours": [{"atoms": "Si2–N5", "group": "NH(Si)(Si), which leaves", "length_ang": 2.329, "bond_order": 0.24, "charge": -1.14, "hydrogen_bonds_accepted": 0}, {"atoms": "Si2–N1", "group": "NH₃", "length_ang": 1.911, "bond_order": 0.48, "charge": -0.77, "hydrogen_bonds_accepted": 0, "angle_from_the_leaving_atom": 171}, {"atoms": "Si2–N3", "group": "NH₂", "length_ang": 1.696, "bond_order": 0.86, "charge": -1.05, "hydrogen_bonds_accepted": 0, "angle_from_the_leaving_atom": 86}, {"atoms": "Si2–O4", "group": "O", "length_ang": 1.586, "bond_order": 0.93, "charge": -1.06, "hydrogen_bonds_accepted": 2, "angle_from_the_leaving_atom": 87}, {"atoms": "Si2–F8", "group": "F", "length_ang": 1.645, "bond_order": 0.56, "charge": -0.6, "hydrogen_bonds_accepted": 0, "angle_from_the_leaving_atom": 82}]}, "the products' complex"]}, "net_reaction": {"about": "That bond's reaction with the neutral reagent, between separate molecules in the continuum with no explicit water, each at 1 mol/L but for water, which is pure. Against eight measured equilibria, ωB97M-V's net reactions are 28 kJ/mol (109%) too favourable for the four in which HF replaces a borate's OH, and 6 (47%) off on average for the rest. Against the NBS tables (Wagman et al., J. Phys. Chem. Ref. Data 11, Suppl. 2, 1982), ωB97M-V in SMD hydrates a lone HF 14 kJ/mol (43%) too weakly, and a water 4 kJ/mol (16%) too strongly, which by itself makes the side with HF too high.", "smiles": "F + N[Si](N)(O)N([SiH3])[SiH3] >> N[Si](N)(O)F + [SiH3]N[SiH3]", "free_energy_at_25_C_kJ_per_mol": {"ωB97M-V": -82.5, "PBE0-D3(BJ)": -77.9, "r²SCAN-D4": -87.3, "LC-ωPBE-D3(BJ)": -76.1, "CCSD(T)": -81.9, "ωB97M-V in C-PCM": -81.8}, "energy_without_thermal_terms_by_ωB97M-V_kJ_per_mol": -68.6}, "other_saddles_or_held_points": {"about": "These are the structures' own B3LYP-D4 energies, with no thermal terms, above the reactants' complex. None is on the paths above.", "list": [{"between": ["intermediate 5", "an adduct"], "is_a_saddle": true, "energy_kJ_per_mol": 41.1, "changing_bonds_ang": ["N–H 1.28", "O–H 1.23"]}, {"between": ["intermediate 3", "an adduct"], "is_a_saddle": true, "energy_kJ_per_mol": 43.8, "changing_bonds_ang": ["N–H 1.29", "N–H 1.34"]}]}, "starts_in_the_search": 9826, "doubts": ["Some of these results are doubtful; see the notes after them."], "series": ["Si–N(SiH₃)₂, with NH₂ or OH on the centre, in which what changes is the number of OH groups on the centre", "Si(NH₂)₂(OH)–N(SiH₃)₂ with each etchant"], "structures_ang": {"the separate cluster": ["N 1.987 1.061 -0.650", "Si 0.442 0.920 0.064", "N -0.591 1.899 -0.873", "O 0.625 1.279 1.675", "N -0.298 -0.651 0.162", "Si -0.706 -1.479 -1.315", "Si -0.677 -1.384 1.695", "H 2.804 0.683 -0.176", "H 2.095 1.005 -1.660", "H -1.601 1.843 -0.770", "H -0.300 2.818 -1.198", "H 1.101 2.090 1.905", "H -0.417 -2.929 -1.187", "H 0.102 -0.922 -2.426", "H -2.144 -1.333 -1.663", "H 0.535 -1.674 2.501", "H -1.361 -2.672 1.405", "H -1.596 -0.552 2.509"], "the reactants' complex": ["N 0.766 0.423 0.554", "Si -0.475 -0.903 0.717", "N -1.615 -0.203 1.752", "O -0.861 -1.344 -0.785", "N 0.269 -2.261 1.452", "Si 0.857 -3.560 0.432", "Si 0.422 -2.293 3.196", "F -1.893 0.136 -2.483", "F -0.068 2.786 -0.429", "N -2.608 2.205 -0.976", "O 2.497 3.453 -0.273", "O 2.372 -0.009 -1.759", "O 0.364 1.529 -2.795", "H 1.271 0.603 1.429", "H 1.476 0.184 -0.176", "H -2.409 -0.736 2.100", "H -1.828 0.792 1.715", "H 2.937 2.683 -0.662", "H 1.705 -3.022 -0.660", "H 1.668 -4.470 1.273", "H -0.253 -4.338 -0.169", "H 0.929 -0.988 3.685", "H 1.381 -3.360 3.563", "H -0.876 -2.572 3.859", "H -1.299 -0.730 -1.479", "H -2.456 1.370 -1.608", "H -3.151 1.928 -0.153", "H -3.113 2.943 -1.475", "H -1.654 2.546 -0.683", "H 1.533 3.237 -0.330", "H 0.365 1.350 0.240", "H 1.668 0.493 -2.247", "H 2.276 -0.930 -2.045", "H -0.457 0.977 -2.793", "H 0.258 2.082 -1.987"], "saddle 1": ["N 1.261 -0.822 2.335", "Si 0.063 -0.487 0.929", "N -0.958 0.538 1.794", "O 1.122 -0.034 -0.214", "N -0.547 -2.047 0.547", "Si 0.304 -3.050 -0.600", "Si -2.017 -2.559 1.340", "F -1.607 0.439 -0.761", "F 1.996 2.305 0.074", "N -0.370 2.745 -1.173", "O 0.007 2.113 -3.982", "O -1.215 -0.203 -3.196", "O 2.542 1.730 2.552", "H 1.967 -1.522 2.080", "H 0.810 -1.159 3.193", "H -1.735 1.009 1.342", "H -0.761 0.861 2.737", "H 1.535 0.887 -0.131", "H 0.143 -2.573 -1.996", "H 1.755 -3.071 -0.287", "H -0.230 -4.428 -0.514", "H -3.189 -1.747 0.935", "H -2.269 -3.971 0.968", "H -1.877 -2.469 2.815", "H 2.346 2.038 1.623", "H 0.542 2.717 -0.658", "H -0.924 1.869 -0.949", "H -0.187 2.738 -2.195", "H -0.899 3.583 -0.919", "H -0.384 1.227 -3.768", "H 0.937 1.933 -4.189", "H -0.648 -0.989 -3.215", "H -1.366 -0.010 -2.219", "H 1.777 0.057 2.570", "H 2.078 2.353 3.132"], "intermediate 1": ["N 0.054 -1.684 2.009", "Si -0.354 -0.719 0.275", "N -1.622 0.098 1.125", "O 1.244 -0.291 0.314", "N -0.678 -2.265 -0.511", "Si -2.317 -2.821 -0.546", "Si 0.637 -3.115 -1.253", "F -0.690 0.235 -1.135", "F 2.195 1.870 -0.895", "N -0.192 3.061 -0.857", "O 2.344 2.503 1.672", "O -0.446 2.633 1.963", "O 1.244 0.757 -3.142", "H 0.299 -1.041 2.768", "H -0.720 -2.265 2.346", "H -2.337 0.572 0.578", "H -2.021 -0.277 1.982", "H 2.373 2.308 0.700", "H -2.841 -3.050 0.828", "H -3.224 -1.840 -1.199", "H -2.387 -4.100 -1.293", "H 1.695 -3.444 -0.261", "H 1.279 -2.325 -2.335", "H 0.129 -4.381 -1.834", "H 1.550 0.468 -0.240", "H -0.827 2.395 -1.312", "H -0.421 3.094 0.160", "H -0.284 3.988 -1.282", "H 0.790 2.688 -0.949", "H 2.751 3.376 1.770", "H 0.856 -2.309 1.891", "H 0.535 2.538 1.973", "H -0.798 1.730 1.777", "H 0.457 0.414 -2.681", "H 1.727 1.199 -2.406"], "saddle 2": ["N 0.746 -1.870 1.233", "Si -0.432 -0.842 -0.047", "N -1.239 -0.181 1.418", "O 0.972 -0.133 -0.544", "N -1.047 -2.305 -0.775", "Si -2.691 -2.273 -1.370", "Si -0.131 -3.743 -1.123", "F -1.441 0.157 -1.002", "F 1.064 1.974 -1.928", "N -0.651 3.394 -0.067", "O 2.448 1.319 1.348", "O -0.101 1.989 2.025", "O 2.830 3.265 -0.585", "H 1.160 -1.234 1.923", "H 0.264 -2.600 1.768", "H -2.205 0.102 1.234", "H -1.256 -0.777 2.249", "H 2.049 0.680 0.716", "H -3.141 -3.688 -1.463", "H -3.588 -1.567 -0.426", "H -2.829 -1.676 -2.721", "H -0.574 -4.307 -2.421", "H -0.298 -4.791 -0.082", "H 1.313 -3.410 -1.209", "H 0.927 0.682 -1.148", "H -1.641 3.358 -0.319", "H -0.346 2.623 1.185", "H -0.388 4.381 -0.027", "H -0.113 2.953 -0.830", "H 2.706 2.068 0.757", "H 1.545 -2.312 0.768", "H 0.873 1.807 1.916", "H -0.635 0.955 1.772", "H 3.677 3.226 -1.053", "H 2.175 2.778 -1.171"], "intermediate 2": ["N 0.506 2.823 0.381", "Si -0.128 1.020 -0.052", "N -0.472 -0.767 -0.720", "O 0.785 0.471 1.181", "N -1.799 1.406 0.244", "Si -2.778 2.064 -1.039", "Si -2.417 1.126 1.851", "F 0.364 1.372 -1.587", "F 1.911 -1.940 -1.515", "N 0.734 -1.959 2.153", "O 3.360 -0.327 0.005", "O 1.513 -0.464 -3.660", "O 1.491 -4.048 -0.044", "H 1.524 2.908 0.283", "H 0.095 3.552 -0.211", "H -0.943 -1.361 -0.031", "H 0.408 -1.256 -0.997", "H 2.653 0.074 0.541", "H -4.149 2.294 -0.532", "H -2.827 1.129 -2.193", "H -2.212 3.348 -1.526", "H -3.862 1.447 1.868", "H -1.717 1.974 2.850", "H -2.222 -0.292 2.246", "H 2.866 -0.955 -0.582", "H 1.429 -2.019 2.901", "H 1.085 0.305 -3.253", "H 0.953 -2.705 1.480", "H 0.746 -0.516 1.526", "H -0.169 -2.189 2.574", "H 0.289 3.071 1.351", "H 1.697 -1.057 -2.887", "H -1.074 -0.760 -1.548", "H 0.714 -4.495 -0.408", "H 1.649 -3.272 -0.648"], "saddle 3": ["N 1.190 -1.002 0.925", "Si -0.246 0.246 1.066", "N -1.368 1.611 1.856", "O 0.730 1.459 0.419", "N -1.292 -0.286 -0.212", "Si -2.145 -1.798 -0.049", "Si -1.570 0.712 -1.615", "F 1.731 1.115 2.716", "F -0.704 -0.645 2.402", "N 0.284 -2.601 -3.069", "O 2.172 1.590 -1.920", "O 2.283 -1.224 -1.723", "O 0.176 2.444 4.214", "H 0.873 1.952 3.677", "H 0.939 -1.954 1.206", "H -1.532 2.395 1.218", "H -2.284 1.245 2.133", "H 3.036 1.961 -1.690", "H -2.645 -2.206 -1.383", "H -3.301 -1.697 0.878", "H -1.235 -2.853 0.462", "H -0.497 0.584 -2.629", "H -2.851 0.301 -2.239", "H -1.670 2.138 -1.219", "H -0.486 -2.029 -3.423", "H -0.134 -3.307 -2.459", "H 1.378 1.665 1.138", "H 1.546 -1.667 -2.237", "H 0.666 -3.104 -3.873", "H 1.665 1.581 -1.073", "H 1.923 -0.682 1.571", "H 2.253 -0.271 -1.953", "H -0.936 2.011 2.712", "H 1.604 -1.056 -0.030", "H 0.451 3.372 4.205"], "intermediate 3": ["N 1.449 -0.525 0.999", "Si -0.059 0.679 1.134", "N -1.522 1.925 1.535", "O 0.617 1.754 -0.052", "N -1.043 -0.179 -0.128", "Si -1.760 -1.698 0.270", "Si -1.358 0.582 -1.645", "F 0.837 1.507 2.385", "F -0.692 -0.332 2.369", "N -0.073 -2.540 -3.271", "O 2.510 1.104 -1.911", "O 2.011 -1.663 -1.649", "O 0.163 1.343 5.031", "H 0.413 1.388 4.084", "H 1.400 -1.273 1.696", "H -1.787 2.485 0.719", "H -2.362 1.423 1.835", "H 3.358 1.281 -1.479", "H -2.288 -2.329 -0.970", "H -2.911 -1.609 1.211", "H -0.781 -2.657 0.846", "H -0.204 0.656 -2.575", "H -2.414 -0.193 -2.352", "H -1.894 1.963 -1.489", "H -0.362 -1.829 -3.946", "H -0.913 -2.805 -2.750", "H 0.989 2.565 0.321", "H 1.253 -1.947 -2.236", "H 0.205 -3.361 -3.815", "H 1.825 1.344 -1.235", "H 2.330 -0.032 1.164", "H 2.206 -0.731 -1.889", "H -1.287 2.584 2.283", "H 1.533 -0.981 0.072", "H 0.614 2.097 5.438"], "saddle 4": ["N -0.375 -1.862 0.244", "Si -0.166 -0.056 1.127", "N -0.269 0.730 -0.552", "O -1.907 0.038 1.272", "N 0.175 1.510 2.036", "Si -1.168 2.459 2.526", "Si 1.802 1.980 2.317", "F 1.554 -0.320 0.884", "F -0.053 -1.011 2.566", "N 1.094 -2.047 -3.066", "O -3.457 -0.634 -0.901", "O 2.988 -0.898 -1.314", "O -1.153 -0.586 -2.542", "H 1.390 -1.988 -4.045", "H -0.802 -2.526 0.893", "H -0.895 1.536 -0.499", "H -0.744 0.016 -1.676", "H -2.951 -0.385 -0.089", "H -0.673 3.696 3.197", "H -2.025 2.925 1.399", "H -2.068 1.798 3.513", "H 2.581 2.254 1.076", "H 1.824 3.250 3.097", "H 2.591 0.999 3.113", "H 0.953 -3.033 -2.821", "H 0.188 -1.505 -2.924", "H -2.236 -0.395 2.071", "H 2.482 -0.636 -0.512", "H 1.834 -1.636 -2.448", "H -2.755 -0.671 -1.588", "H -0.965 -1.838 -0.591", "H 3.362 -0.072 -1.657", "H 0.638 1.120 -0.812", "H 0.523 -2.262 -0.037", "H -1.315 0.049 -3.256"], "intermediate 4": ["N -1.529 0.299 1.279", "Si 0.240 0.058 0.902", "N 2.201 -0.266 0.513", "O -0.001 -1.687 0.564", "N 0.654 1.848 1.130", "Si 1.068 2.407 2.700", "Si 0.564 2.884 -0.237", "F 0.075 0.296 -0.797", "F 0.691 -0.311 2.535", "N -2.026 -1.822 -1.359", "O 1.338 -2.998 -1.368", "O -3.079 0.770 -0.835", "O -0.158 -2.228 -3.518", "H -2.717 -2.572 -1.277", "H -1.338 -1.867 -0.567", "H 2.496 -1.216 0.751", "H 2.798 0.376 1.037", "H 0.892 -2.507 -0.623", "H 1.263 3.884 2.668", "H 2.343 1.840 3.225", "H 0.022 2.150 3.728", "H 0.858 4.282 0.191", "H 1.555 2.574 -1.305", "H -0.776 2.932 -0.887", "H -2.499 -0.893 -1.325", "H 0.181 -1.402 -3.893", "H -0.035 -2.216 1.373", "H -2.655 1.461 -1.366", "H -1.494 -1.925 -2.246", "H 2.269 -2.734 -1.331", "H -1.674 1.058 1.944", "H -2.462 0.654 -0.011", "H 2.411 -0.127 -0.478", "H -1.963 -0.527 1.695", "H 0.489 -2.477 -2.811"], "saddle 5": ["N -0.857 -2.510 -0.005", "Si -0.339 -0.666 0.506", "N -0.211 -0.193 -1.235", "O -2.011 -0.158 0.531", "N 0.305 1.022 1.229", "Si -0.877 2.332 1.105", "Si 1.070 0.910 2.820", "F 1.285 -1.278 0.491", "F -0.478 -1.239 2.137", "N 2.250 1.866 -0.311", "O -3.681 -0.989 -1.494", "O 3.475 -0.827 -1.030", "O -1.453 -1.764 -3.068", "H 2.866 2.508 0.195", "H -0.813 -3.151 0.791", "H -0.689 0.682 -1.452", "H -0.943 -1.182 -2.404", "H -3.121 -0.656 -0.751", "H -0.156 3.584 1.470", "H -1.350 2.491 -0.285", "H -2.005 2.198 2.052", "H 2.010 -0.223 2.907", "H 1.858 2.160 3.010", "H 0.076 0.855 3.918", "H 1.269 1.427 0.456", "H 2.814 1.073 -0.649", "H -2.440 -0.314 1.383", "H 2.675 -1.080 -0.523", "H 1.885 2.364 -1.127", "H -3.018 -1.299 -2.148", "H -1.812 -2.549 -0.371", "H 3.290 -1.106 -1.940", "H 0.748 -0.091 -1.562", "H -0.246 -2.891 -0.732", "H -1.377 -1.304 -3.917"], "intermediate 5": ["N -1.040 -2.329 0.185", "Si -0.427 -0.554 0.704", "N -0.968 0.192 -0.843", "O 1.157 -0.840 0.048", "N 0.168 1.211 1.514", "Si -1.179 2.300 1.965", "Si 1.413 1.040 2.792", "F -1.975 -0.279 1.394", "F 0.056 -1.261 2.206", "N 1.564 2.610 -0.567", "O -2.309 -1.256 -2.720", "O 1.791 -1.154 -2.530", "O -0.218 -3.090 -2.754", "H 0.931 3.062 -1.231", "H -0.779 -3.039 0.874", "H -1.835 -0.733 -1.988", "H -0.204 0.574 -1.400", "H -3.098 -1.624 -2.296", "H -0.579 3.628 2.253", "H -2.118 2.448 0.837", "H -1.841 1.812 3.189", "H 2.458 0.079 2.398", "H 2.042 2.376 2.950", "H 0.770 0.677 4.071", "H 0.672 1.706 0.715", "H 2.189 3.339 -0.216", "H 1.739 -1.349 0.627", "H 2.707 -1.467 -2.570", "H 2.141 1.963 -1.110", "H -1.007 -2.506 -2.842", "H -2.059 -2.366 0.097", "H 1.602 -1.020 -1.561", "H -1.647 0.942 -0.723", "H -0.656 -2.629 -0.722", "H 0.539 -2.462 -2.747"], "saddle 6": ["N -0.258 -2.630 0.317", "Si 0.156 -0.811 0.565", "N 0.285 -0.229 -1.086", "O -1.467 -0.249 0.664", "N 0.925 1.752 1.251", "Si -0.448 2.764 0.922", "Si 1.689 1.671 2.810", "F 1.822 -1.113 0.585", "F 0.206 -0.891 2.248", "N 3.032 2.027 -0.837", "O -3.347 -0.447 -1.239", "O -2.454 -2.995 -1.592", "O -0.141 -2.217 -3.053", "H 3.673 2.789 -0.600", "H -0.469 -3.096 1.206", "H -0.392 0.476 -1.369", "H 0.033 -1.517 -2.367", "H -2.646 -0.297 -0.550", "H -0.109 4.215 1.016", "H -0.950 2.527 -0.450", "H -1.508 2.502 1.924", "H 2.676 0.570 2.858", "H 2.427 2.928 3.130", "H 0.655 1.497 3.857", "H 1.640 1.817 0.489", "H 3.604 1.184 -0.927", "H -1.863 -0.310 1.543", "H -2.901 -2.113 -1.527", "H 2.671 2.233 -1.771", "H -3.095 0.117 -1.985", "H -1.076 -2.782 -0.304", "H -3.156 -3.660 -1.540", "H 1.212 0.077 -1.370", "H 0.526 -3.145 -0.100", "H -0.954 -2.644 -2.720"], "the products' complex": ["N -0.616 1.324 -1.848", "Si -1.470 -0.122 -1.563", "N -0.390 -1.007 -2.963", "O -0.978 -1.315 -0.525", "N 1.345 0.061 0.934", "Si 2.371 0.975 -0.133", "Si 1.848 -0.713 2.405", "F -2.482 0.634 -0.403", "F -2.783 -0.526 -2.470", "N -2.058 -1.560 1.896", "O -0.458 4.208 0.337", "O 1.042 -3.158 -0.668", "O -0.958 1.807 1.645", "H 0.592 -0.441 0.444", "H 0.121 1.443 -2.535", "H 0.611 -1.012 -2.743", "H -0.492 -0.565 -3.882", "H -1.424 -1.384 0.397", "H 2.468 0.324 -1.463", "H 1.907 2.371 -0.319", "H 3.721 1.022 0.486", "H 2.635 -1.956 2.180", "H 0.649 -1.069 3.202", "H 2.694 0.238 3.165", "H -0.807 2.176 -1.331", "H -0.620 3.360 0.815", "H -0.666 -1.987 -3.078", "H -1.921 -0.697 2.426", "H -3.065 -1.739 1.874", "H 0.383 4.064 -0.122", "H -0.137 1.288 1.500", "H 1.850 -2.649 -0.504", "H -1.635 -2.314 2.442", "H -1.595 1.404 1.023", "H 0.318 -2.488 -0.625"], "saddle 7": ["N -0.486 0.030 1.835", "Si 0.530 -0.874 0.372", "N 1.291 -1.825 1.564", "O 0.918 0.653 -0.149", "N -1.053 -1.490 -0.329", "Si -1.064 -1.593 -2.122", "Si -1.631 -2.987 0.461", "F -2.827 0.145 0.059", "F 1.407 -1.646 -0.876", "N 2.470 1.037 -2.264", "O -0.756 3.730 1.603", "O -1.311 2.285 -0.761", "O 1.832 2.581 1.598", "H -1.209 0.662 1.478", "H 0.146 0.603 2.402", "H 2.002 -2.508 1.320", "H 1.168 -1.731 2.567", "H 1.524 0.750 -0.977", "H -2.490 -1.575 -2.523", "H -0.459 -2.862 -2.580", "H -0.376 -0.418 -2.688", "H -1.863 -2.702 1.892", "H -2.904 -3.350 -0.204", "H -0.651 -4.079 0.287", "H -0.956 -0.608 2.485", "H 2.613 2.030 -2.460", "H 2.064 0.624 -3.107", "H 3.398 0.621 -2.152", "H -1.989 -0.640 -0.111", "H 0.168 3.411 1.690", "H -1.062 3.285 0.782", "H -2.003 1.628 -0.538", "H -0.481 1.777 -0.627", "H 1.567 1.894 0.940", "H 2.472 3.141 1.133"], "intermediate 6": ["N -1.035 0.936 -0.999", "Si -0.990 -0.726 0.037", "N -1.640 -1.562 -1.296", "O -1.715 0.111 1.258", "N 0.885 -0.596 0.106", "Si 1.678 -1.460 -1.283", "Si 1.592 -1.105 1.707", "F -0.854 -2.177 0.935", "F 1.432 1.972 0.000", "N -2.268 -1.026 3.625", "O -0.173 2.375 2.119", "O -0.083 1.278 -3.794", "O 2.090 2.329 -2.487", "H -0.765 0.870 -1.996", "H -0.416 1.652 -0.595", "H -1.962 -1.128 -2.156", "H -1.861 -2.552 -1.250", "H 0.487 2.332 1.388", "H 1.272 -2.875 -1.232", "H 3.134 -1.325 -1.053", "H 1.272 -0.793 -2.530", "H 1.870 -2.552 1.642", "H 2.860 -0.352 1.819", "H 0.674 -0.742 2.796", "H 1.159 0.438 0.019", "H -1.911 -0.371 2.137", "H -1.828 -0.507 4.389", "H -1.919 -1.986 3.683", "H -3.269 -1.064 3.834", "H -0.782 1.638 1.907", "H -1.984 1.319 -0.980", "H 0.730 1.671 -3.387", "H 0.222 0.456 -4.205", "H 2.236 3.274 -2.640", "H 1.862 2.248 -1.519"], "saddle 8": ["N -2.275 -0.502 0.947", "Si -0.442 -0.897 0.376", "N -0.984 -1.173 -1.219", "O 0.155 0.480 0.983", "N 1.410 -1.455 -0.140", "Si 2.590 -0.442 0.755", "Si 1.735 -3.211 -0.107", "F -0.465 -2.166 1.441", "F 1.586 -0.848 -2.685", "N -0.725 2.024 2.731", "O -0.089 2.503 -0.827", "O -2.766 2.120 -0.322", "O 0.818 1.514 -3.243", "H -2.349 -0.409 1.964", "H -2.589 0.396 0.534", "H -1.923 -0.931 -1.522", "H -0.326 -1.196 -1.997", "H 0.110 1.766 -0.196", "H 3.901 -1.118 0.518", "H 2.702 0.910 0.184", "H 2.367 -0.486 2.212", "H 2.068 -3.608 1.278", "H 0.553 -3.944 -0.604", "H 2.894 -3.487 -0.987", "H 1.516 -1.172 -1.170", "H -1.562 2.509 2.397", "H -3.271 2.071 -1.147", "H -0.016 2.732 2.943", "H -0.307 1.224 1.868", "H 0.213 2.168 -1.706", "H -2.953 -1.221 0.676", "H -0.964 1.548 3.605", "H -1.833 2.306 -0.602", "H 0.103 1.423 -3.889", "H 1.118 0.570 -3.046"], "intermediate 7": ["N 1.972 0.762 -2.669", "Si 0.940 -0.041 -1.197", "N -0.510 0.143 -2.073", "O 1.514 0.955 -0.086", "N -0.044 -1.123 0.254", "Si 0.963 -1.031 1.742", "Si -0.544 -2.778 -0.200", "F 1.816 -1.423 -1.464", "F -2.170 0.501 1.068", "N -0.377 2.485 0.994", "O -2.511 -0.738 3.347", "O 4.053 1.591 0.063", "O -3.441 -0.459 -1.002", "H 1.886 0.273 -3.566", "H 1.705 1.738 -2.833", "H -0.554 0.614 -2.972", "H -1.434 -0.132 -1.748", "H -3.447 -0.657 3.582", "H 0.711 0.217 2.481", "H 2.384 -1.266 1.432", "H 0.504 -2.160 2.599", "H 0.594 -3.680 0.080", "H -0.909 -2.825 -1.629", "H -1.706 -3.167 0.632", "H -0.896 -0.558 0.477", "H -0.127 2.841 1.921", "H 4.138 2.450 -0.374", "H -1.179 1.808 1.075", "H 0.448 1.943 0.563", "H -2.422 -0.253 2.485", "H 2.969 0.775 -2.433", "H -0.640 3.273 0.396", "H 3.074 1.363 -0.005", "H -3.020 -0.095 -0.179", "H -3.739 -1.348 -0.759"], "saddle 9": ["N 1.202 1.026 -2.354", "Si 0.305 0.107 -0.939", "N -1.245 0.346 -1.583", "O 0.914 0.888 0.300", "N -0.712 -1.315 0.600", "Si 0.426 -1.427 1.953", "Si -1.255 -2.836 -0.110", "F 1.076 -1.285 -1.357", "F -2.750 0.249 1.718", "N -0.974 2.179 1.706", "O 3.453 1.054 0.810", "O 4.065 0.807 -1.834", "O -4.092 -0.319 -0.405", "H 0.983 0.664 -3.289", "H 0.976 2.026 -2.364", "H -1.390 0.874 -2.439", "H -2.124 0.034 -1.178", "H 3.620 1.953 1.128", "H 1.805 -1.633 1.470", "H 0.066 -2.628 2.762", "H 0.308 -0.251 2.836", "H -0.115 -3.781 -0.078", "H -1.711 -2.641 -1.502", "H -2.373 -3.405 0.684", "H -1.525 -0.754 0.943", "H -0.670 2.436 2.649", "H 3.941 0.881 -0.852", "H -1.760 1.463 1.757", "H -0.167 1.733 1.164", "H 2.455 1.007 0.641", "H 2.232 0.954 -2.238", "H -1.297 3.022 1.224", "H 4.377 -0.098 -1.980", "H -3.624 -0.107 0.453", "H -4.421 -1.222 -0.296"]}, "notes_on_the_results": {"doubts": ["Another path's highest level is nearly as low, and its barrier differs by over 10 kJ/mol. Which of the two is taken is uncertain."]}, "run_times": ["search by a learned potential (OrbMol-v2) plus a model of solvation (35 atoms): 931 s on 32 vCPUs (AMD EPYC).", "convergence of saddles, with the descents to their ends, by B3LYP-D4 in C-PCM water, in PySCF, 12 runs (35 atoms): 388 to 1,650 s each on 16 vCPUs (AMD EPYC, Intel Xeon).", "relaxation of the lowest candidates by B3LYP-D4 in C-PCM water, in PySCF, 11 runs (35 atoms): 85 to 707 s each on 16 vCPUs (AMD EPYC, Intel Xeon).", "vibrations by B3LYP-D4 in C-PCM water, in PySCF, 18 runs (35 atoms): 903 to 1,415 s each on 32 vCPUs (AMD EPYC, Intel Xeon).", "def2-TZVPD single points in PySCF, in four functionals in SMD water, and in ωB97M-V also in C-PCM and a vacuum, 22 runs (35 atoms): 705 to 1,303 s each on 8 vCPUs (AMD EPYC, Intel Xeon).", "search by a learned potential (OrbMol-v2) plus a model of solvation, 2 runs (17 to 18 atoms): 113 to 483 s each on 16 vCPUs (AMD EPYC).", "relaxation of the lowest candidates by B3LYP-D4 in C-PCM water, in PySCF (18 atoms): 172 s on 8 vCPUs (AMD EPYC).", "vibrations by B3LYP-D4 in C-PCM water, in PySCF, 2 runs (17 to 18 atoms): 161 to 368 s each on 16 vCPUs (AMD EPYC).", "relaxation of the lowest candidates by B3LYP-D4 in C-PCM water, in PySCF, 4 runs (2 to 17 atoms): 12 to 150 s each on 4 vCPUs (AMD EPYC).", "search by a learned potential (OrbMol-v2) plus a model of solvation, 3 runs (2 to 10 atoms): 11 to 133 s each on 4 vCPUs (AMD EPYC).", "vibrations by B3LYP-D4 in C-PCM water, in PySCF, 3 runs (2 to 10 atoms): 7 to 106 s each on 4 vCPUs (AMD EPYC).", "def2-TZVPD single points in PySCF, in four functionals in SMD water, and in ωB97M-V also in C-PCM and a vacuum, 5 runs (2 to 18 atoms): 11 to 301 s each on 4 vCPUs (AMD EPYC)."]}